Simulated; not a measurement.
{"formula": "Li2BaGeTeS3", "space_group": "Cm", "property": "relaxed structure and formation energy", "method": {"name": "r²SCAN+rVV10", "program": "dft"}, "notes": ["A learned potential took the relaxation's first steps, and DFT finished it. No distortion of lower symmetry was looked for, except any that an order of spins or orbitals brings, so the crystal may be unstable against one.", "The values with spin–orbit coupling rest on a further run, with no atom moved. All the others leave it out.", "The hull is built from a list of measured and predicted phases of these elements, in the same method. Most of those were relaxed by a learned potential and then loosely by DFT, which in a few left the potential's cell as it was.", "A label such as S1 counts that element's sites, in the structure's order.", "The formation energy is relative to bcc Li, bcc Ba, diamond Ge, trigonal Te and orthorhombic S₈.", "Our list of phases has no other structure of this formula, so none was compared.", "The gap in r²SCAN+rVV10 is typically 20 to 30% too narrow, by our tests."], "values": {"formation_energy_eV_per_atom": -1.327, "energy_above_hull_meV_per_atom": 31, "cohesive_energy_eV_per_atom": 3.98, "band_gap_eV": 1.8, "gap_is_direct": true, "least_direct_gap_eV": 1.8, "density_g_per_cm3": 3.79, "volume_Å3_per_atom": 24.49, "magnetic_order": "none", "formation_energy_with_spin_orbit_eV_per_atom": -1.325, "band_gap_with_spin_orbit_eV": 1.77, "least_direct_gap_with_spin_orbit_eV": 1.77, "dimensions_of_bonding": 3, "is_polar": true, "nearest_neighbours_Å": {"Ge–S": 2.22, "Li–S": 2.43, "Ge–Te": 2.56, "Ba–S": 3.19}, "neighbours": {"Li": "3 S (1 at 2.43, 1 at 2.57 and 1 at 2.67 Å) and 1 Te at 2.85 Å [LiS₃Te, with angles of 88 to 158°]", "Ba": "6 S (5 at 3.19 to 3.28 and 1 at 3.68 Å) and 2 Te at 3.37 and 3.48 Å [BaS₆Te₂ triangular dodecahedron]", "Ge": "3 S at 2.22 Å and 1 Te at 2.56 Å [GeS₃Te tetrahedron, angles 106 to 112°]", "Te": "1 Ge at 2.56 Å, 2 Li at 2.85 Å and 2 Ba at 3.37 and 3.48 Å", "S1": "1 Ge at 2.22 Å, 2 Li at 2.43 Å and 2 Ba at 3.19 and 3.68 Å", "S2": "1 Ge at 2.22 Å, 2 Li at 2.57 and 2.67 Å and 2 Ba at 3.22 and 3.28 Å"}, "shortest_distances_of_other_pairs_Å": {"Li–Ge": 3.82, "Li–Ba": 3.92}, "lowest_mixture_of_other_formulas": [{"formula": "Li2BaGeS4", "space_group": "I-42m", "share_of_atoms": 0.667, "formation_energy_eV_per_atom": -1.465, "structure_is_from": "Alexandria"}, {"formula": "Ba2Ge2Te5", "space_group": "Pna2_1", "share_of_atoms": 0.188, "formation_energy_eV_per_atom": -1.027, "structure_is_from": "the Materials Project"}, {"formula": "Li2S", "space_group": "Fm-3m", "share_of_atoms": 0.125, "formation_energy_eV_per_atom": -1.511, "structure_is_from": "the Materials Project"}, {"formula": "Te", "share_of_atoms": 0.021}], "energy_above_that_mixture_meV_per_atom": 31}, "structure": {"cell": {"a": 8.335, "b": 9.356, "c": 6.422, "beta": 128.53}, "sites": [["Li", "4b", 0, 0.2282, 0], ["Ba", "2a", 0.4902, 0, 0.5277], ["Ge", "2a", 0.9379, 0, 0.46], ["Te", "2a", 0.3093, 0, 0.8905], ["S", "2a", 0.9265, 0, 0.105], ["S", "4b", 0.2931, 0.3063, 0.4779]], "relaxed_in": "r²SCAN+rVV10", "before_relaxation": {"source": "a calculated one from the Open Quantum Materials Database", "space_group": "Cm", "cell": {"a": 8.471, "b": 9.435, "c": 6.471, "beta": 129.13}, "sites": [["Li", "4b", 0, 0.229, 0], ["Ba", "2a", 0.4939, 0, 0.526], ["Ge", "2a", 0.9403, 0, 0.458], ["Te", "2a", 0.3163, 0, 0.8887], ["S", "2a", 0.9288, 0, 0.1015], ["S", "4b", 0.2975, 0.306, 0.4782]]}}, "notes_on_the_results": {"notes": ["Through its 1 Te and 3 S, Li shares edges with 4 Ba, and corners with 4 Li (Li–S/Te–Li 123 to 149°) and 4 Ge. Through its 2 Te and 6 S, Ba shares edges with 8 Li and 2 Ge, and corners with 8 Ba and 4 Ge. Through its 1 Te and 3 S, Ge shares edges with 2 Ba, and corners with 8 Li and 4 Ba.", "No moments survive from a start with parallel spins.", "The band gap is direct, at the zone-boundary point k = (1, 0, −0.5). Here k is in the reciprocal axes of the conventional cell."], "on_the_method": {"known_error": "On compounds with a large volume per atom in our tests, it missed measured formation enthalpies by 0.06 eV per atom and volumes by 1.7% on average. Its competing phases and elements may have used any of our builds. Put on one zero, their energies agreed within 0.13 meV per atom in nine of ten, but about one magnetic run in fifty ended in another state."}}, "run_times": {"relaxation_and_ground_state": ["The learned potential PET-MAD, first guess at the structure, which DFT may not use (8 atoms): 18 s on 4 vCPUs (AMD EPYC).", "r²SCAN+rVV10 single point, 3 runs (8 atoms): from 7 s (32 k-points) to 36 s (192 k-points) on 4 vCPUs (Intel Xeon), summing to 69 s.", "r²SCAN+rVV10 relaxation (8 atoms, 48 k-points, 6 steps): 22 s on 4 vCPUs (Intel Xeon).", "r²SCAN+rVV10 single point with band energies (8 atoms, 48 k-points, bands at 89 k-points): 12 s on 16 vCPUs (Intel Xeon).", "r²SCAN+rVV10 single point with band energies (8 atoms, 48 k-points, bands at 5 k-points): 14 s on 4 vCPUs (Intel Xeon).", "r²SCAN+rVV10+SOC single point with band energies (8 atoms, 32 k-points, bands at 9 k-points): 17 s on 16 vCPUs (Intel Xeon).", "Together these used 16 vCPU-minutes."]}}